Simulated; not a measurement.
{"formula": "Mg4AgGa3", "space_group": "Pmma", "property": "plasma frequency and Fermi velocity", "method": {"name": "r²SCAN", "program": "The DFT code and BoltzTraP2 26.3.1", "known_error": "In our tests on 28 metals, its plasma frequencies missed the measured ones by 13% in the median and were mostly too high, most of all in the magnets Fe and FeSn, at 1.7 and 2.6 times the measured."}, "notes": ["BoltzTraP2 interpolated the bands from 5850 irreducible k-points. The sums over the Fermi surface are at 300 K, without spin–orbit coupling. The plasma frequency is Drude's, unscreened. All electrons are taken to have one mean free path λ, which isn't calculated. Correlations that make electrons heavier are left out."], "values": {"plasma_frequency_eV": 7.06, "rms_fermi_velocity_1e5_m_per_s": 10.4, "resistivity_times_mean_free_path_1e-16_ohm_m2": 11.0, "lowest_plasma_frequency_eV": 6.61, "highest_plasma_frequency_eV": 7.45, "resistivity_times_mean_free_path_along_best_axis_1e-16_ohm_m2": 10.2, "resistivity_times_mean_free_path_along_worst_axis_1e-16_ohm_m2": 12.4}, "structure": {"cell": {"a": 9.592, "b": 6.282, "c": 4.884}, "sites": [["Mg", "4g", 0, 0.2499, 0], ["Mg", "4k", 0.25, 0.2496, 0.4088], ["Ag", "2c", 0, 0, 0.5], ["Ga", "2d", 0, 0.5, 0.5], ["Ga", "2e", 0.25, 0, 0.9017], ["Ga", "2f", 0.25, 0.5, 0.8997]], "relaxed_in": "r²SCAN", "starting_structure": "a calculated one from the Alexandria database"}, "ground_state": {"method": "r²SCAN", "program": "dft", "energy_above_hull_meV_per_atom": 47, "magnetic_order": "none"}, "notes_on_the_results": {"notes": ["The plasma frequency is 7.45 eV along a, 7.10 along c and 6.61 along b, with a root mean square of 7.06. On their own k-mesh, these sums have 0.32 states per eV and atom at the Fermi level.", "The resistivity times λ is 10.2 × 10⁻¹⁶ Ω m² along a, 10.6 along c and 12.4 along b, with a harmonic mean of 11.0."]}, "run_times": {"this_property": ["r²SCAN single point with band energies, 16 runs (16 atoms, 144 k-points): from 8 s (bands at 60 k-points) to 69 s (bands at 1,170 k-points) on 16 vCPUs (AMD EPYC), summing to 9.2 min.", "BoltzTraP2, band interpolation and Boltzmann transport, 5 runs (16 atoms): from 9 s (8 bands, 60 irreducible k-points) to 36 s (8 bands, 2,156 irreducible k-points) on 4 vCPUs (AMD EPYC), summing to 98 s.", "BoltzTraP2, band interpolation and Boltzmann transport (16 atoms, 8 bands, 5,850 irreducible k-points): 2.8 min on 32 vCPUs (AMD EPYC).", "Together these used 4.0 vCPU-hours."]}}